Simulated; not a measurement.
{"formula": "Ga2O3", "space_group": "C2/m", "property": "relaxed structure and ground state", "method": {"name": "SCAN", "program": "VASP 6.6.1", "in_general": "The crystal is relaxed with density functional theory in VASP, a plane-wave PAW code, using SCAN, a meta-GGA functional, with spin. DFT starts from a learned potential's guess (PET-MAD or PET-OMat) where that lies near the starting structure, and from the starting structure too where the guess goes far. A few collinear magnetic orders are tried wherever a moment survives, and the relaxation keeps the starting symmetry unless such an order lowers it. All this is at 0 K, for perfectly ordered crystals, without zero-point energy, spin–orbit coupling, a Hubbard U or long-range dispersion forces. VASP gives the energies, forces and stresses, and our own optimiser moves the atoms and the cell, with the stress corrected for the finite cutoff."}, "values": {"volume_Å3_per_atom": 10.51, "density_g_per_cm3": 5.92, "formation_energy_eV_per_atom": -2.045, "band_gap_eV": 2.87, "least_direct_gap_eV": 2.9, "magnetic_order": "none"}, "structure": {"cell": {"a": 12.25, "b": 3.041, "c": 5.809, "beta": 103.74}, "sites": [["Ga", "4i", 0.0907, 0, 0.2954], ["Ga", "4i", 0.3412, 0, 0.1856], ["O", "4i", 0.1649, 0, 0.6094], ["O", "4i", 0.1732, 0, 0.0631], ["O", "4i", 0.4962, 0, 0.7558]], "relaxed_in": "SCAN", "starting_structure": "a measured one from the Crystallography Open Database", "before_relaxation": {"space_group": "C2/m", "cell": {"a": 12.214, "b": 3.037, "c": 5.798, "beta": 103.83}, "sites": [["Ga", "4i", 0.0905, 0, 0.2946], ["Ga", "4i", 0.3413, 0, 0.186], ["O", "4i", 0.1645, 0, 0.6098], ["O", "4i", 0.1733, 0, 0.0632], ["O", "4i", 0.4959, 0, 0.7566]]}}, "measured": ["Measured at 273 K: a = 12.214 Å, b = 3.037 Å, c = 5.798 Å and β = 103.83° (Åhman et al., Acta Crystallographica C, 1996; COD 2004987). The relaxed volume is 0.7% larger. In the measured cell, the relaxed fractional coordinates put every atom within 0.01 Å of its measured place."], "notes_on_the_results": {"notes": ["Relaxed Ga₂O₃: space group C2/m, 10 atoms in the primitive cell, 10.51 Å³ per atom, 5.92 g/cm³", "Neighbours: Ga1 has 4 O (1 at 1.83, 2 at 1.84 and 1 at 1.87 Å) [GaO₄ tetrahedron, angles 106 to 120°]. Ga2 has 6 O (3 at 1.94, 1 at 2.01 and 2 at 2.08 Å) [GaO₆ octahedron, angles 81 to 103°]. O1 has 3 Ga (1 at 1.83 and 2 at 1.94 Å). O2 has 4 Ga (1 at 1.87, 1 at 2.01 and 2 at 2.08 Å). O3 has 3 Ga (2 at 1.84 and 1 at 1.94 Å). The shortest Ga–Ga distance is 3.04 Å.", "Formation energy: −2.045 eV per atom, from α-Ga (space group Cmce) and O₂ molecules.", "Magnetism: no moments survive from a start with parallel spins.", "Band gap (SCAN): 2.87 eV, indirect, from a point near k = (1, 0.1, −0.5) to Γ. The least direct gap is 2.90 eV, at Γ. Here k is in the reciprocal axes of the conventional cell."]}, "run_times": {"this_calculation": ["VASP, SCAN single point, 2 runs (10 atoms): 9.0 min (200 k-points) and 41 min (60 k-points, spin-polarised, light settings) on 4 vCPUs (Intel Xeon).", "The learned potential PET-OMat, finite-difference Hessian to precondition DFT's relaxation (10 atoms): 11 s on 4 vCPUs (AMD EPYC).", "VASP, SCAN relaxation (10 atoms, 60 k-points, 6 steps): 7.1 min on 16 vCPUs (AMD EPYC).", "VASP, SCAN single point with band energies (10 atoms, 96 k-points, bands at 227 k-points): 5.1 min on 16 vCPUs (Intel Xeon).", "Together these used 6.6 vCPU-hours."]}}